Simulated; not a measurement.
{"formula": "ZrIr3B4", "space_group": "P6_3/m", "property": "optical response and colour of a metal", "method": {"name": "r²SCAN", "program": "dft", "known_error": "In our tests on 21 metals, its reflectance near 633 nm missed the measured one by 4 percentage points in the median, but by 19 to 28 in copper, TiN and AuAl₂, and in an earlier test by 38 in VN."}, "notes": ["The spectrum is that of independent particles, without local fields or spin–orbit coupling. The free electrons' damping isn't calculated, but taken as 0.1 eV. The transitions between bands are smeared by 0.1 eV, and their lifetimes, which would smooth peaks and dips, are left out.", "A reflectance is a flat surface's at normal incidence, and the colour is that of its mirror reflection in daylight. They and ε are means over polarisations. The film is free-standing and has that mean ε, and the sunlight is AM1.5G. The sphere is far smaller than the wavelength, and a value for a range is a mean over photon energy. The dip is the lowest clear local minimum from 390 to 750 nm, and its place is only rough.", "The lowest plasmon is taken as the first energy at which ε₁ rises through zero with an ε₂ under 2, or under 5 if that zero is sharp."], "structure": {"cell": {"a": 7.585, "c": 3.527}, "sites": [["Zr", "2c", "1/3", "2/3", 0.25], ["Ir", "6h", 0.3309, 0.074, 0.25], ["B", "2b", 0, 0, 0], ["B", "6h", 0.4474, 0.3967, 0.25]], "relaxed_in": "r²SCAN", "starting_structure": "a calculated one from the Materials Project"}, "values": {"unscreened_plasma_energy_of_free_electrons_eV": 3.02, "least_unscreened_plasma_energy_over_polarisations_eV": 2.33, "polarisation_of_plasmon_and_onset": "along c", "lowest_plasmon_eV": null, "interband_onset_eV": null, "reflectance_percent": {"450 nm": 46, "550 nm": 49, "633 nm": 49, "650 nm": 49}, "permittivity_at_633_nm": {"ε1": 15, "ε2": 20}, "dip_in_reflectance": {"wavelength_nm": 460, "reflectance_percent": 45}, "interband_ε2": {"0.5 eV": 19, "0.75 eV": 20, "1 eV": 18, "1.25 eV": 20, "1.5 eV": 17, "2 eV": 20, "3 eV": 18, "5 eV": 12}, "colour_CIELAB": {"L*": 75, "a*": -2, "b*": 3, "C*": 3}, "sunlight_absorbed_by_an_opaque_piece_percent": 51, "daylight_through_a_10_nm_film_percent": 21, "width_of_hyperbolic_range_eV": 0.01, "absorption_of_a_small_sphere_in_water_um2_per_um3": {"400 to 700 nm": 8.2, "700 to 1350 nm": 3.9}, "mean_interband_ε2_from_800_to_2500_nm": 20}, "ground_state": {"method": "r²SCAN", "program": "dft", "energy_above_hull_meV_per_atom": 4, "magnetic_order": "none"}, "notes_on_the_results": {"notes": ["The free electrons' plasma energy is 3.02 eV (2.3 across c and 4.1 along c). The plasmon is given for light polarised along c, where the crystal conducts best. That polarisation's ε₁ first rises through zero at 1.00 eV, but with an ε₂ of 13 that is too damped to count as a plasmon. That polarisation has no plasmon up to 24 eV.", "Up to 8 eV, the mean ε₂ of the transitions between bands has local peaks of 25 at 0.6 eV, 21 at 2.3 eV and 23 at 3.5 eV. For light polarised along c, the ε₂ of the transitions between bands is already over 1 at 0.3 eV, the lowest energy that is looked at, so no onset is given.", "The absorption of a small sphere of it in water has no strong, clear peak between 0.5 and 5 eV, but rises to 40 μm² per μm³ by 5 eV. The sphere's plasmon needs ε₁ near −3.5 and a small ε₂.", "From 0.35 eV to 1.00 eV, ε₁ is negative for one polarisation and positive for another, and that is the widest of several such stretches. But to count as hyperbolic it has to be larger in size than ε₂ in both, and no such range is 0.05 eV wide. Within that stretch it comes nearest at 0.47 eV, where ε is 20 + 19i across c and −38 + 37i along c."]}, "run_times": {"this_property": ["r²SCAN single point with independent-particle optics (16 atoms, 432 k-points, 98 empty bands): 35 min on 4 vCPUs (AMD EPYC)."]}}